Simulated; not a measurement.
{"formula": "WSe2", "space_group": "P6_3/mmc", "property": "point defect", "of": {"defect": "interstitial Si"}, "method": {"name": "r²SCAN+rVV10 supercell at one k-point, searched from several starting structures in PBEsol, corrected for its size, and set against HSE06's band edges, with the energies of the states that are stable or nearly so from a larger supercell of 114 atoms", "program": "VASP 6.6.1, with our DFT code for the band edges and the permittivity, and pydefect 0.10.1 for the correction", "known_error": "This sort of defect wasn't checked systematically, but donors' levels deeper than 0.1 eV were 0.4 eV from measured ones on average, and anion vacancies' 0.6 eV; formation energies were 0.5 eV off for Schottky and Frenkel pairs, nearly all in halides, and a like calculation of neutral oxygen vacancies was 0.8 eV off; those tests had no larger supercell."}, "notes": ["Charges from +4 to −2 were calculated, in a supercell of 54 atoms whose images lie 9.9 Å apart. There, at one mean-value k-point, away from Γ, VASP relaxed 34 defect structures with PBEsol, and then, with r²SCAN+rVV10, the best at each charge that the defect held. A relaxation stops, often at its first step in the second functional, once it is predicted to gain under 4 meV more in the first or 8 meV in the second, and that gain is counted. One that runs out of steps may have up to 50 meV left. The size correction (after Kumagai and Oba) uses a static permittivity of 6.4 to 14.6 by axis.", "The remaining notes are on the crystal's structure and ground state.", "The gap in r²SCAN+rVV10 is typically 20 to 30% too narrow, by our tests."], "caution": "Some of these results are doubtful; see the notes after them.", "structure": {"cell": {"a": 3.3, "c": 13.149}, "sites": [["W", "2c", "1/3", "2/3", 0.25], ["Se", "4f", "1/3", "2/3", 0.6233]], "relaxed_in": "r²SCAN+rVV10", "starting_structure": "a measured one from the Crystallography Open Database"}, "values": {"host_band_gap_eV": 1.5, "stable_charges": [2, 0, -1, -2], "further_charges_may_be_stable": true, "transition_levels": [{"charges": "+2/0", "above_valence_band_eV": 0.73, "below_conduction_band_eV": 0.77}, {"charges": "0/-1", "above_valence_band_eV": 0.77, "below_conduction_band_eV": 0.73}, {"charges": "-1/-2", "above_valence_band_eV": 0.86, "below_conduction_band_eV": 0.64}], "formation_energy_with_fermi_level_at_valence_band_top_eV": {"+2": 2.91, "+1": 3.72, "0": 4.38, "-1": 5.15, "-2": 6.01}, "formation_energy_with_fermi_level_in_mid_gap_eV": 4.38, "growth_for_these_energies": {"favours_the_defect": "most", "chemical_potentials_from_elements_at_0_K_eV": {"Si": -0.22}, "in_equilibrium_with": ["solid SiSe₂ (structure by analogy)", "solid WSi₂ from the Materials Project"]}, "unpaired_electrons": {"+2": 0, "0": 0, "-1": 1, "-2": 0}, "capture_of_a_carrier": {"charge_before": -1, "captures": "hole", "zero_phonon_line_eV": 0.77, "relaxation_energy_eV": 0.51, "mean_phonon_energy_meV": 9, "huang_rhys_factor": 55.4, "classical_barrier_to_nonradiative_capture_eV": 0.03, "emission_peak_if_radiative_eV": null, "emission_width_at_300_K_eV": null}}, "ground_state": {"method": "r²SCAN+rVV10", "program": "our DFT code", "energy_above_hull_meV_per_atom": 0, "magnetic_order": "none"}, "notes_on_the_results": {"notes": ["Aligned by the mean electrostatic potential, HSE06's valence-band top lies 0.18 eV below r²SCAN+rVV10's, and its conduction-band bottom 0.20 eV above r²SCAN+rVV10's, whose gap is 1.12 eV with the supercell's settings. These values leave out spin–orbit coupling, which narrows the ground state's gap by 0.08 eV. Unless it is said below, a deep level stays put while those edges move, so its depth changes by that edge's shift.", "With r²SCAN+rVV10, VASP also relaxed the states that are stable or nearly so in a larger supercell, of 114 atoms whose images lie 14.4 Å apart, and corrected them likewise. That changed their energies by +0.12 eV at +2, −0.02 eV at +1, +0.01 eV at 0, −0.03 eV at −1 and +0.03 eV at −2. The results include those changes, while the structures, the relaxation that follows a capture and any other state's energy are the first cell's. Counting from the valence-band top, the first cell alone gave (+2/0) at 0.79 eV; (0/−2) at 0.80 eV.", "The level (+2/0) takes more than one electron at once, but there the charge +1 lies 0.07 eV higher, so near that a negative U isn't shown.", "At a charge of +2, it has 6 Se at 2.56 Å. At a charge of 0, it has 1 Se at 2.10 Å and 2 W at 2.34 Å, and one Se atom has moved 1.2 Å away from it. At a charge of −1, with one unpaired electron and 69% of the atoms' spin on one Se and two W, it has 1 Se at 2.10 Å and 3 W at 2.37 to 2.43 Å, and one Se atom has moved 1.3 Å away from it. At a charge of −2, it has 1 Se at 2.09 Å and 3 W at 2.40 Å, and one Se atom has moved 1.3 Å away from it.", "From its element at 0 K, whatever else that would form, it costs 0.22 eV less.", "At a charge of −1 the defect can capture a hole from the valence-band top, which frees 0.77 eV. The atoms then move, by 14.1 amu^½ Å in mass-weighted distance, and give 0.51 eV to phonons, so the emission peaks at 0.27 eV. By the forces that set off that motion, the phonons' mean energy is 9 meV, and so the Huang–Rhys factor is 55. That makes the band 0.16 eV wide at half its height in the cold, and 0.38 eV at 300 K. The two states' parabolas cross 0.03 eV up, which is the classical barrier to capture without light. Any error in HSE06's gap passes into these energies. Stiff modes rule the phonons' mean energy, so the Huang–Rhys factor is a lower bound. By these energies so much of what the capture frees goes to phonons that it would hardly give light, so its peak and width are only for information. In our tests in GaN, this method's emission peaks were 0.15 to 0.9 eV too low.", "At a charge of 0 at least one starting structure didn't settle, or rearranged the whole cell, and is left out.", "These numbers aren't settled, and are only for information. With the Fermi level at the valence-band top, the formation energy came out at 4.67 eV at a charge of +4.", "The charge −1 is stable by only 0.04 eV, which is within this method's error, so it may not be stable at all. Each charge's spin was chosen at a k-point that splits degenerate levels, and in PBEsol unless another came close there, so a higher one may be the true one. Only its likeliest places were calculated, so a lower one may have been missed. Only the nearest neighbours are listed, so longer bonds may be left out.", "The functionals r²SCAN+rVV10 and HSE06 agree that this defect can turn positive (a donor level) or negative (an acceptor level), but not on its charges: in r²SCAN+rVV10 it is stable at a charge of +2, 0, −1 and −2; in HSE06 at +2, 0 and −2. A level counts here however deep it is, and needn't dope the crystal. Further charges may be stable in each. The one level that can be compared is (+2/0): r²SCAN+rVV10 and HSE06 put it 49% and 46% of the way up their gaps, and differ by 3% of the gap. These results aren't independent: the hybrid starts from r²SCAN+rVV10's structures and spins and tries no other charge, and r²SCAN+rVV10 takes HSE06's band edges. The defect wasn't calculated in DD-RSH-CAM.", "Across a series of dopants between the atoms in this crystal, r²SCAN+rVV10, HSE06 and DD-RSH-CAM mostly agree on the trend of the levels that all three give as values. Among 8 dopants, 18 pairs of those levels have the same charges and lie at least 5% of the gap apart in some functional, and all three put 17 of these pairs in the same order. That leaves out any level that one of them doesn't settle, on which they may agree less. On whether a dopant can turn positive, negative, both or neither anywhere in the gap, they agree for 10 of the 11 whose stable charges all three give."]}, "run_times": {"this_property": ["Our DFT code, r²SCAN single point, 2 runs (6 atoms): 4 s (363 k-points) and 6 s (98 k-points) on 4 vCPUs.", "Our DFT code, r²SCAN single point with band energies, 3 runs (6 atoms): from 4 s (98 k-points, bands at 27 k-points) to 15 s (243 k-points, bands at 4 k-points) on 4 vCPUs, summing to 28 s.", "Our DFT code, HSE06 single point with band energies (6 atoms, 128 k-points, bands at 3 k-points): 21 s on 16 vCPUs (AMD EPYC).", "Our DFT code, r²SCAN DFPT Γ-point phonons, permittivity and Born charges with their ground state (6 atoms, 128 k-points, further k-points of its own for the field's response): 44 s on 4 vCPUs (AMD EPYC 9R45).", "pydefect, finite-size charge corrections, 36 runs: 1 to 3 s each on 4 vCPUs (AMD EPYC), summing to 87 s.", "Its runs, timed or not, include those on the perfect crystal, and any on an element, but not those behind its hull of competing phases."]}}